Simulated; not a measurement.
{"fragment": "N2O", "formula": "N2O", "covered_by": "(MeCp)*, 3 in the cell, or 1.9 a nm²", "abbreviations": {"MeCp": "methylcyclopentadienyl, C6H7"}, "face": "Ru(0001)", "about": "Part of a network of reactions for the thermal atomic layer deposition of Ru on itself. The slab was cut from the crystal at rev-vdW-DF2's lattice (a = 2.711, c = 4.276 Å), and is 6.4 Å thick, with its lowest 50% of atoms held. In rev-vdW-DF2's tests of this slab with Cl, CO and an adatom, a finer k-mesh than the energies' moved an energy of adsorption by up to 0.01 eV (0.5%), a wider cell (where the site was the same) by 0.01 eV (0.6%), and more held layers by 0.07 eV (3.3%), where the percentages are of those energies' mean size.", "method": "Plane-wave PAW DFT in our DFT code. rev-vdW-DF2 made the structures and vibrations, from starts that learned potentials proposed, and r²SCAN+rVV10, optB88-vdW and RPBE are single points on those structures. optB88-vdW is close kin to rev-vdW-DF2, so their agreement shows little. RPBE has no dispersion, so it binds large fragments too weakly, to the slab and to each other. A star marks what is adsorbed. Energies are electronic, with no zero-point energy unless they say so. PET-MAD ran with D3 dispersion. The slab is Ru100, with its lowest 50 atoms held, in a cell of 1.59 nm² by 22.5 Å, with a dipole correction. Its k-mesh is 2×2 shifted for structures and 3×3 shifted for energies, which are extrapolated from a Gaussian smearing of 0.2 eV. Each energy had a search for lower electronic states. rev-vdW-DF2's also tested for a magnet, and the other methods have spin only where it found one. In a bond or a structure the slab's atoms are marked (s) and the layer's (l), and z is from the slab's highest atom under the layer alone. Atoms count as bonded within 1.22 times the sum of their covalent radii plus 0.1 Å, and hollows of different stacking aren't told apart. Wavenumbers are with the slab held still, so by the reduced mass the stretch of a bond to one of its atoms is too low, by up to about half where that atom is much the lighter. The layer is held still too, so the stretch of a heavy atom's bond to one of its light atoms can be several times too low. The layer's copies are spectators, and whatever the equation names is added to them. Every structure has that same count, which stay whole on the slab but are arranged anew, and its energy is taken against the layer alone, as its own search arranged it, which needn't be the lowest way. What is added can squeeze the spectators into the rest of a small cell, which can cost more than on a wide face at this coverage. Only a metal atom that is added, bare or in a complex, may bond to spectators, and not if one of its ligands is their like. Any other bond to one counts as another species, and so as another step. Whether such a layer would form, or last at a process's temperature, isn't tested here.", "the_layer_alone_in_rev-vdW-DF2": {"copies_by_their_bonds": {"C to 1 Ru (×5)": 2, "C to 1 Ru (×4); C to 2 Ru": 1}}, "known_errors": ["Against 9 binding energies of H, O and small molecules on Ru, Rh and Ir, derived from measurements, the mean absolute error was 0.33 eV (29% of the mean size) in rev-vdW-DF2, 0.49 (43%) in r²SCAN+rVV10, 0.33 (29%) in optB88-vdW and 0.29 (25%) in RPBE. In rev-vdW-DF2, all of them were too strong. RPBE's error is mostly that of NH₃ and two alkanes, which it binds too weakly or not at all. In rev-vdW-DF2, 7 differences between them of over 0.2 eV (0.61 on average) were 25% off, and 100% had the right sign. So rev-vdW-DF2 missed our pass mark (0.2 eV and 25%, with differences under 50% off and 85% right in sign). Trends between faces are barely tested. No measured case had a halogen, a precursor or a large ligand, or was on Mo or a compound.", "That check is of clean faces. Among spectators only two values were checked, water's binding among O on Ru and CO's barrier to burning among O on Rh (with 0.44 of a layer, against the measured 0.5), and the mean absolute error was 0.18 eV (20% of the mean size) in rev-vdW-DF2, 0.33 (37%) in r²SCAN+rVV10, 0.18 (21%) in optB88-vdW and 0.27 (30%) in RPBE. These are too few for a pass.", "A lower arrangement may exist. A fragment that is no step's reactant has seldom had such a start.", "Of 161 random states and tops on covered faces, a search twice as long from another seed found one lower by over 0.1 eV for 29 (18%), by 1.12 eV at most, and only a higher one for 25. It found one for 1 of the 2 that had none.", "In 14 random cases with no spin in the narrower cells, VASP's r²SCAN+rVV10 gave the saddles' heights over their two ends within 0.008 eV of this program's on average (1.0% of their mean size), and 0.04 eV at worst."], "search": "The learned potential PET-MAD relaxed 56 starts, and then 32 changes to the lowest. The starts brought the free molecule down onto the layer or into a hole in it, or took its poses from the clean face, so a lower form may lie behind a barrier. Another learned potential relaxed the lowest again. DFT relaxed 5 of the proposed structures.", "reaction": "N2O(g) → N2O*", "its_energy_eV": {"covered": {"rev-vdW-DF2": -1.4, "r²SCAN+rVV10": -1.6, "optB88-vdW": -1.4, "RPBE": -0.23, "range": "1.37 eV, 118% of their mean size (0.20 eV without RPBE)", "signs": "agree"}}, "entrance": "PET-MAD pressed the molecule through the layer onto the slab and lifted it off in several ways, and DFT relaxed only the highest point of the lowest one or two, with the height of its centre held and springs that keep its bonds from stretching far, which can raise it. A point whose layer then moved by over 0.8 Å is passed over, so the easiest way in may be lower. It lay 5.5 Å from the slab, and at -0.04 eV against the free molecule in rev-vdW-DF2. So no clear barrier over the gas was seen, but the potential may hide one further in.", "in_rev-vdW-DF2": {"bonded": "N to 3 Ru; N to 1 Ru; O to 1 Ru", "bonds_to_the_slab_Å": {"N1–Ru(s)": [1.99, 2.16, 2.21], "N2–Ru(s)": [2.17], "O3–Ru(s)": [2.08]}, "own_bonds_Å": {"N1–N2": 1.33, "N2–O3": 1.4}, "bader_charge_e": -1.24, "bader_charges_e": {"N1": -0.59, "N2": -0.03, "O3": -0.62}, "work_function_eV": {"the_layer_alone": 3.84, "with_it": 4.05}, "wavenumbers_cm-1": "136 168 275 328 415 454 648 688 968", "to_the_nearest_spectators_Å": ["N2–H(l) 2.58", "O3–H(l) 2.96", "N2–H(l) 3.18"], "structure_Å": "N1 0.00 0.00 1.29; N2 -0.86 0.81 1.91; O3 -0.44 2.15 1.89; Ru(s) -1.53 0.56 -0.14; Ru(s) -0.09 -1.74 -0.07; Ru(s) 1.33 0.52 -0.09; Ru(s) -0.13 2.85 -0.04; H(l) -2.18 -1.33 2.51; H(l) -2.06 4.54 2.50; H(l) -3.50 2.54 2.26"}, "notes": ["So that value says nothing of the layer's effect, and isn't given."], "run_times": ["a search for a fragment's layers with the learned potential PET-MAD (217 atoms): 6,153 s on 16 vCPUs (AMD EPYC).", "anneals by molecular dynamics, and relaxations with a learned potential, and not DFT (139 atoms): 61 s on one shared H100.", "relaxations with a learned potential, and not DFT, 2 runs (139 to 142 atoms): 2 s each on one shared H100.", "rev-vdW-DF2 relaxation of a slab in our DFT code, 9 runs (139 to 142 atoms): 289 to 749 s each on 16 vCPUs (AMD EPYC, Intel Xeon).", "rev-vdW-DF2 single point on a slab in our DFT code, with a search for lower electronic states, 6 runs (139 to 142 atoms): 71 to 1,580 s each on 16 vCPUs (AMD EPYC, Intel Xeon).", "a search for a fragment's poses with the learned potential PET-MAD (103 atoms): 631 s on 16 vCPUs (AMD EPYC).", "a search for a fragment's poses among spectators with the learned potential PET-MAD (142 atoms): 943 s on 16 vCPUs (AMD EPYC).", "r²SCAN+rVV10 single point on a slab in our DFT code, with a search for lower electronic states, 4 runs (139 to 142 atoms): 377 to 1,039 s each on 16 vCPUs (AMD EPYC, Intel Xeon).", "optB88-vdW single point on a slab in our DFT code, with a search for lower electronic states, 4 runs (139 to 142 atoms): 137 to 420 s each on 16 vCPUs (AMD EPYC, Intel Xeon).", "RPBE single point on a slab in our DFT code, with a search for lower electronic states, 4 runs (139 to 142 atoms): 64 to 122 s each on 16 vCPUs (AMD EPYC).", "rev-vdW-DF2 force constants of an adsorbate by finite differences in our DFT code (142 atoms): 750 s on 16 vCPUs (Intel Xeon).", "rev-vdW-DF2 relaxation with a molecule's height held in our DFT code, with the learned potential PET-MAD choosing the steps, 2 runs (142 atoms): 169 to 232 s each on 16 vCPUs (AMD EPYC, Intel Xeon).", "a run of our DFT code that needed more memory (139 atoms): 2,214 s on 16 vCPUs (Intel Xeon).", "rev-vdW-DF2 single point on a slab in our DFT code, with a search for lower electronic states (139 atoms): 461 s on 32 vCPUs (AMD EPYC)."]}